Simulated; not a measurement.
{"formula": "LaY2ScSb4", "space_group": "P2/m", "property": "optical response and colour of a metal", "method": {"name": "r²SCAN+rVV10", "program": "dft", "known_error": "In our tests on 21 metals, its reflectance near 633 nm missed the measured one by 4 percentage points in the median, but by 19 to 28 in copper, TiN and AuAl₂, and in an earlier test by 38 in VN."}, "notes": ["The spectrum is that of independent particles, without local fields or spin–orbit coupling. The free electrons' damping isn't calculated, but taken as 0.1 eV. The transitions between bands are smeared by 0.1 eV, and their lifetimes, which would smooth peaks and dips, are left out.", "A reflectance is a flat surface's at normal incidence, and the colour is that of its mirror reflection in daylight. They and ε are means over polarisations. The film is free-standing and has that mean ε, and the sunlight is AM1.5G. The sphere is far smaller than the wavelength, and a value for a range is a mean over photon energy.", "r²SCAN+rVV10 misplaces the f levels of La, so the transitions from or to them are unreliable.", "The lowest plasmon is taken as the first energy at which ε₁ rises through zero with an ε₂ under 2, or under 5 if that zero is sharp. The strongest peak of energy loss can lie far higher. Over 8 eV ε₁ often grazes zero, so the plasmon can be many eV wide, and another zero could have counted. Its energy hasn't been tested against measurement."], "values": {"unscreened_plasma_energy_of_free_electrons_eV": 1.91, "least_unscreened_plasma_energy_over_polarisations_eV": 1.85, "polarisation_of_plasmon_and_onset": "none, as they are those of the mean ε", "lowest_plasmon_eV": 14.61, "interband_onset_eV": null, "reflectance_percent": {"450 nm": 41, "550 nm": 40, "633 nm": 40, "650 nm": 41}, "permittivity_at_633_nm": {"ε1": 8.3, "ε2": 13}, "interband_ε2": {"0.5 eV": 2.0, "0.75 eV": 3.7, "1 eV": 15, "1.25 eV": 15, "1.5 eV": 14, "2 eV": 13, "3 eV": 12, "5 eV": 9.5}, "colour_CIELAB": {"L*": 69, "a*": 1, "b*": -1, "C*": 1}, "sunlight_absorbed_by_an_opaque_piece_percent": 59, "daylight_through_a_10_nm_film_percent": 34, "width_of_hyperbolic_range_eV": 0.0, "absorption_of_a_small_sphere_in_water_um2_per_um3": {"400 to 700 nm": 13, "700 to 1350 nm": 4.7}, "mean_interband_ε2_from_800_to_2500_nm": 10}, "structure": {"cell": {"a": 7.586, "b": 4.39, "c": 7.602, "beta": 109.47}, "sites": [["La", "1a", 0, 0, 0], ["Y", "1f", 0, 0.5, 0.5], ["Y", "1g", 0.5, 0, 0.5], ["Sc", "1e", 0.5, 0.5, 0], ["Sb", "2m", 0.2641, 0, 0.7551], ["Sb", "2n", 0.2639, 0.5, 0.2544]], "relaxed_in": "r²SCAN+rVV10", "starting_structure": "a calculated one from the Alexandria database"}, "ground_state": {"method": "r²SCAN+rVV10", "program": "dft", "energy_above_hull_meV_per_atom": 45, "magnetic_order": "none"}, "notes_on_the_results": {"notes": ["The free electrons' plasma energy is 1.91 eV (2.0 at 34° from a, 1.9 at 53° from c and 1.8 along b). The mean ε₁ first rises through zero at 0.48 eV, but with an ε₂ of 5.3 that is too damped to count as a plasmon. The lowest zero that is sharp, or has little loss, is the plasmon at 14.61 eV.", "Up to 8 eV, the mean ε₂ of the transitions between bands has a local peak of 16 at 1.2 eV. It is already over 1 at 0.3 eV, the lowest energy that is looked at, so no onset is given. A clear window, in which it stays under 1 just above the plasmon, is looked for only where the plasmon lies under 5 eV.", "The absorption of a small sphere of it in water has no strong, clear peak between 0.5 and 5 eV, but rises to 52 μm² per μm³ by 5 eV. The sphere's plasmon needs ε₁ near −3.5 and a small ε₂.", "From 4.56 eV to 4.96 eV, ε₁ is negative for one polarisation and positive for another. But to count as hyperbolic it has to be larger in size than ε₂ in both, and no such range is 0.05 eV wide. Within that stretch it comes nearest at 4.84 eV, where ε is −0.55 + 10i at 19° from c and 0.50 + 9.6i at 38° from a."]}, "run_times": {"this_property": ["r²SCAN+rVV10 single point with independent-particle optics (8 atoms, 250 k-points, 146 bands, k·p interpolation between the k-points): 43 s on 16 vCPUs (AMD EPYC)."]}}